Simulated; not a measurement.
{"formula": "Cs3CoBr5", "space_group": "I4/mcm", "property": "vacancy", "of": {"defect": "Cs vacancy", "site": ["Cs", "8h", 0.1577, 0.6577, 0], "charge": 0}, "method": {"name": "r²SCAN+U+rVV10 (U = 2.3 eV on Co) supercell, relaxed in a fixed cell", "program": "dft", "known_error": ""}, "notes": ["It is in a ferromagnetic supercell of 72 atoms that repeats every 13.4 Å.", "In the compound the chemical potential of Cs is at most its element's, and wherever it is lower, the vacancy costs less by as much.", "Only the neutral defect was calculated, though in a crystal with a gap a charged one may cost less.", "An element's sites are numbered in the order in which the structure lists them.", "The remaining notes are on the crystal's structure and ground state.", "In our tests on five chlorides and bromides, the gap in r²SCAN with a U was up to 1.5 eV too narrow.", "r²SCAN+U+rVV10 can choose the wrong magnetic order, or give one to a crystal that really has none."], "caution": "The crystal's structure or ground state is in some doubt; see the notes after the results.", "structure": {"cell": {"a": 9.471, "c": 15.133}, "sites": [["Cs", "4a", 0, 0, 0.25], ["Cs", "8h", 0.1577, 0.6577, 0], ["Co", "4b", 0, 0.5, 0.25], ["Br", "4c", 0, 0, 0], ["Br", "16l", 0.1453, 0.6453, 0.3437]], "relaxed_in": "r²SCAN+U+rVV10 (U = 2.3 eV on Co)", "starting_structure": "a measured one from the Crystallography Open Database"}, "values": {"formation_energy_with_its_atom_put_in_its_element_eV": 5.21, "element_as": "bcc Cs (space group Im-3m)", "change_of_net_moment_muB": 0.9}, "ground_state": {"method": "r²SCAN+U+rVV10", "program": "dft", "energy_above_hull_meV_per_atom": 0, "magnetic_order": "ferromagnetic", "kind_of_order_is_decided_in_this_method": false}, "notes_on_the_results": {"notes": ["Of the sites that DFT relaxed, the cheapest is Cs2.", "Relaxing moves the nearest atoms: 8 Br by between 0.04 Å inwards and 0.08 Å outwards; 1 Cs by 0.20 Å inwards.", "The crystal's gap in r²SCAN+U+rVV10 is 3.09 eV, and the vacancy leaves 1.0 holes in the valence band or near it. Electrons or holes crowd the band of so small a cell, and an estimate of that, 0.10 eV, has been taken off the energy. Even so, the vacancy's energy can lie 0.5 eV from a lone one's.", "If Cs's charge in the crystal is +1, as was assumed, its vacancy leaves one hole. A U can hold it on single atoms, so relaxations were started with it on chosen atoms, and with none chosen. In the lowest, no single atom with a U takes up much of it. Every start ended in that state. No start put a hole on an anion. Other placements may be lower.", "A learned potential (PET-OMat) gave DFT its first guesses, and found no other low minimum by pushing the atoms around this vacancy. Also relaxed: Cs1, 0.25 eV higher (its largest move is Br's 0.20 Å).", "The remaining notes are on the crystal's structure and ground state.", "The magnetic order is undecided, since the lowest states are too close to rank with confidence.", "The gap depends on the order: in r²SCAN+U+rVV10 and on the same k-points, another state, with opposed spins and no net moment, has a gap that is 0.08 eV wider."]}, "run_times": {"this_property": ["The learned potential PET-OMat, relaxations of a supercell with a vacancy (71 atoms, 2 defect positions): 47 s on 16 vCPUs (Intel Xeon).", "r²SCAN+U+rVV10 relaxation in a fixed cell, 7 runs (2 k-points, spin-polarised, 4 steps): from 62 s (71 atoms) to 1.8 min (72 atoms) on 16 vCPUs, summing to 8.7 min.", "r²SCAN+U+rVV10 single point (18 atoms, 2×2×2 k-mesh, spin-polarised): 25 s on 4 vCPUs (Intel Xeon).", "r²SCAN+U+rVV10 single point, 2 runs (spin-polarised): 11 s (18 atoms, 32 k-points) and 5.0 min (71 atoms, 8 k-points) on 16 vCPUs.", "Together these used 3.9 vCPU-hours.", "Its runs, timed or not, include those on the perfect crystal, but not any shared ones behind its element's energy."]}}